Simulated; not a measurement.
{"what": "The passage of one Ti atom through monolayer GaS with no defect.", "series": ["Metals through monolayer GaS with no defect (the metal changes)", "Ti through openings in monolayer GaS (the opening changes)", "Ti through sheets with no defect (the sheet changes)"], "method": "Plane-wave PAW DFT in our DFT code, with a smooth cutoff about 360 eV, Gaussian smearing of 0.01 eV, a dipole correction and a search for lower electronic states at each minimum and top. Structures, and every value that names no other method, are from r²SCAN+rVV10 on Γ alone, at its own lattice constant. The values of HSE06+rVV10, rev-vdW-DF2, RPBE are single points at those structures, and not their own minima or saddles. HSE06's rVV10 has our DFT code's own fitted damping. RPBE has no dispersion. Each value under energies includes the change that r²SCAN+rVV10 gave on a Γ-centred 3×3 k-mesh. The periodic cell is neutral, with one guest, and the sheet free-standing, with no substrate, metal film or field. Energies are static, with no zero-point or thermal terms, and with collinear spin and no spin–orbit coupling.", "search": "The learned potential PET-MAD-S 1.6 proposed the structures: it dropped the atom on up to ten spots of each face (or of one, where they're alike) and put it at 16 random places in the sheet, all within 2.7 Å of the cell's middle, and relaxed 3 ways through, of which 3 had their minima relaxed in DFT. The minima and tops given here were then relaxed in r²SCAN+rVV10, with every atom free and the cell fixed, the tops by a climbing elastic band. The atom was also dropped on any of the usual sites that those lacked in r²SCAN+rVV10 itself. The path is the lowest over all those hops, which may be joined through copies by symmetry. Hops that looked far lower than the highest weren't climbed. No path was tried on which the atom stays behind in place of one of the sheet's, so a lower route may exist.", "lab_check": "The barriers are unchecked, as we found no measured one for a metal's passage through a known opening. Against related measurements, mostly on supported sheets or bulk crystals, r²SCAN+rVV10 missed two of our marks. Taking a top under the free atom's energy plus 0.3 eV as passable, it gave 4 of 5 reported outcomes (3 of them inferred with DFT's help), but not the only one that was blocked, Au at bilayer silica. For K on graphene it gave a binding 46% (0.46 eV) stronger, and a height just over 7% lower, than those on graphite, against marks of 25% and 7%. It met our marks on 6 bond lengths in graphene's holes (1.2% off on average; 4 are EXAFS fits of N-doped carbon powders) and on adatoms' sites and magnetism (5 of 6 right, but not Co's site).", "known_errors": "The search can miss a lower path or minimum. A second one, with other random starts and twice the effort, moved 5 of 58 random cases' barriers by over 0.1 eV: one down by 0.4 eV (53%), and four up by 8 to 14%. Another learned potential led DFT to a barrier over 0.1 eV lower in 2 of 27 (by 4 to 5%), and to such a deeper minimum in 1 of 28 (by 7% of its binding). Cells about twice as large moved 10 barriers by 0.05 eV on average (1.5% of their mean, but 45% of the smallest), and their binding energies by up to 7%, though the cases that depend most on the k-mesh weren't among them. In 4 cases VASP, on the same structures, differed by up to 0.02 eV in the barrier (at most 8%) and up to 0.13 eV in the binding energy (29% of that one).", "definitions": "A minimum counts if the guest has pulled none of the sheet's atoms from its place, or else only where no other was found. A landing is the lowest such one that an atom dropped from that side relaxed into, which can lie within the sheet, or at which the proposed paths stopped at over 2.8 Å from the middle on that side, if the way from there has the same top. A barrier is the path's top over that landing, so it leaves out the energy to get away again afterwards. The binding energy is the free atom's and the empty sheet's, less that of the deepest minimum that counts, which needn't lie on the path. A height is over the sheet's middle plane, as that lies about the atom. The solid metal is hcp Ti. An atom is out of its place if it has lost over half of its bonds or, except at a landing, if the guest has taken its site. Such exchanges weren't searched for, and can lie much deeper.", "empty_sheet": {"cell": "Ga32S32", "unstrained_lattice_constant_A": 3.577, "faces_are_alike": true, "widest_straight_channel_radius_to_the_nuclei_A": 2.06, "cell_moment_muB": {"r²SCAN+rVV10": 0.0, "HSE06+rVV10": 0.0, "rev-vdW-DF2": 0.0, "RPBE": 0.0}, "highest_filled_and_lowest_empty_level_from_the_upper_vacuum_eV": {"r²SCAN+rVV10": [-6.58, -3.68], "HSE06+rVV10": [-6.94, -3.62]}}, "free_atom_moment_muB": {"r²SCAN+rVV10": 4.0, "HSE06+rVV10": 2.0, "rev-vdW-DF2": 3.47, "RPBE": 3.67}, "outcome": "A trap lies on the path, out of which the atom has to climb about 2.1 eV in r²SCAN+rVV10, more than the barrier from above. The highest hop stays outside the sheet, on one face, so the crossing itself is easier than the barrier. A negative barrier means that those single points put the top's structure under the landing's, so that they show no barrier at that structure.", "energies": {"barrier_from_above_eV": {"r²SCAN+rVV10": 0.04, "HSE06+rVV10": 0.02, "rev-vdW-DF2": -0.01, "RPBE": 0.01}, "binding_energy_eV": {"r²SCAN+rVV10": 2.0, "HSE06+rVV10": 1.85, "rev-vdW-DF2": 2.54, "RPBE": 1.93}, "top_over_the_free_atom_eV": {"r²SCAN+rVV10": -1.18, "HSE06+rVV10": -1.13, "rev-vdW-DF2": -1.42, "RPBE": -0.95}, "top_over_the_deepest_minimum_eV": {"r²SCAN+rVV10": 0.82, "HSE06+rVV10": 0.72, "rev-vdW-DF2": 1.12, "RPBE": 0.98}, "deepest_minimum_over_the_solid_metal_eV": {"r²SCAN+rVV10": 2.87}, "top_over_the_solid_metal_eV": {"r²SCAN+rVV10": 3.7}}, "agreement": {"barrier_from_above": "The 4 functionals span 0.05 eV, and differ in sign.", "binding_energy": "The 4 functionals span 0.69 eV (34% of r²SCAN+rVV10's value), and agree on the sign.", "top_over_the_free_atom": "The 4 functionals span 0.47 eV (40% of r²SCAN+rVV10's value), and agree on the sign."}, "landing_from_above": {"height_A": 3.86, "nearest_neighbours_A": {"S": [2.52, 2.55, 2.55]}, "guest_hirshfeld_moment_muB": 2.5, "guest_bader_charge_e": 0.98, "sheet_bonds_opened": ["Ga–S from 2.33 to 3.05 Å"], "largest_move_of_a_sheet_atom_A": 0.65, "cell_moment_muB": {"r²SCAN+rVV10": 4.0, "HSE06+rVV10": 4.0, "rev-vdW-DF2": 4.0, "RPBE": 4.0}, "highest_filled_and_lowest_empty_level_from_the_upper_vacuum_eV": {"r²SCAN+rVV10": [-3.91, -3.48], "HSE06+rVV10": [-4.08, -3.38]}}, "deepest_minimum": {"height_A": -0.0, "nearest_neighbours_A": {"Ga": [2.47, 2.47, 2.64, 2.64, 2.64, 2.64], "S": [2.64, 2.64]}, "guest_hirshfeld_moment_muB": 1.32, "guest_bader_charge_e": 1.04, "sheet_bonds_opened": ["Ga–Ga from 2.44 to 3.20 Å"], "largest_move_of_a_sheet_atom_A": 0.43, "cell_moment_muB": {"r²SCAN+rVV10": 2.0, "HSE06+rVV10": 2.0, "rev-vdW-DF2": 2.0, "RPBE": 2.0}, "highest_filled_and_lowest_empty_level_from_the_upper_vacuum_eV": {"r²SCAN+rVV10": [-5.15, -4.17], "HSE06+rVV10": [-5.44, -3.99]}}, "top_of_the_path": {"height_A": 3.88, "nearest_neighbours_A": {"S": [2.55, 2.55, 2.55]}, "guest_hirshfeld_moment_muB": 2.53, "guest_bader_charge_e": 0.97, "largest_move_of_a_sheet_atom_A": 0.29, "cell_moment_muB": {"r²SCAN+rVV10": 4.0, "HSE06+rVV10": 4.0, "rev-vdW-DF2": 4.0, "RPBE": 4.0}, "highest_filled_and_lowest_empty_level_from_the_upper_vacuum_eV": {"r²SCAN+rVV10": [-3.64, -3.26], "HSE06+rVV10": [-3.73, -3.17]}, "energy_of_bending_the_sheet_alone_eV": 0.66}, "lower_minimum_with_an_atom_of_the_sheet_out_of_its_place": {"under_the_deepest_that_counts_eV": 1.31, "height_A": -2.57, "from_the_axis_A": 2.63, "nearest_neighbours_A": {"S": [2.22, 2.4, 2.42], "Ga": [2.5, 2.81]}, "sheet_bonds_opened": ["Ga–S from 2.33 to 3.92 Å", "Ga–Ga from 2.44 to 4.05 Å", "Ga–S from 2.33 to 3.71 Å", "Ga–S from 2.33 to 3.82 Å", "Ga–S from 2.33 to 4.33 Å"], "sheet_bonds_made": ["Ga–Ga from 3.58 to 2.56 Å", "Ga–Ga from 4.33 to 2.41 Å", "Ga–Ga from 3.58 to 2.47 Å"]}, "path": {"about": "From above to below, in r²SCAN+rVV10, without the finer mesh. Energies count from the landing from above, and the images' include the smearing's entropy.", "steps": [{"minimum_eV": 0.0, "height_A": 3.86, "nearest_neighbours_A": {"S": [2.52, 2.55, 2.55]}}, {"hop": "climbed", "top_eV": 0.03, "images_height_A": [3.86, 3.88, 3.38, 3.27, 3.3], "images_eV": [0.0, 0.03, 0.0, -0.7, -1.05], "images_cell_moment_muB": [4.0, 4.0, 2.0, 2.0, 2.0]}, {"minimum_eV": -1.05, "height_A": 3.3, "nearest_neighbours_A": {"Ga": [2.35], "S": [2.4, 2.4, 2.4]}}, {"hop": "climbed", "top_eV": -0.81, "images_height_A": [3.3, 3.13, 3.11, 3.21, 2.85], "images_eV": [-1.05, -0.9, -1.17, -0.81, -1.51], "images_cell_moment_muB": [2.0, 0.0, 0.0, 0.0, 0.0], "its_dips_relaxed": [{"minimum_eV": -2.1, "height_A": 2.57, "nearest_neighbours_A": {"S": [2.22, 2.4, 2.42], "Ga": [2.5, 2.81]}}]}, {"minimum_eV": -1.51, "height_A": 2.85, "nearest_neighbours_A": {"S": [2.16, 2.54, 2.54], "Ga": [2.54, 2.54]}}, {"hop": "climbed", "top_eV": -0.07, "images_height_A": [2.84, 2.52, 2.27, 1.84, 1.73, 1.68, 1.71, 1.79, 1.58], "images_eV": [-1.51, -1.14, -0.32, -0.07, -0.23, -0.57, -1.04, -1.23, -1.25], "images_cell_moment_muB": [0.0, 0.0, 0.0, 0.0, 0.0, 0.0, 0.0, 0.0, 0.0]}, {"minimum_eV": -1.25, "height_A": 1.58, "nearest_neighbours_A": {"S": [2.35, 2.36, 2.36], "Ga": [2.57, 2.57]}}, {"hop": "climbed", "top_eV": -0.01, "images_height_A": [1.58, 1.62, 1.43, 0.89, 0.4, -0.0, -0.36, -0.08, -0.0], "images_eV": [-1.25, -0.81, -0.47, -0.31, -0.22, -0.01, -0.17, -0.66, -0.79], "images_cell_moment_muB": [0.0, 2.0, 2.0, 2.0, 2.0, 2.0, 2.0, 2.0, 2.0]}, {"minimum_eV": -0.79, "height_A": -0.0, "nearest_neighbours_A": {"Ga": [2.47, 2.47, 2.64, 2.64, 2.64, 2.64], "S": [2.64, 2.64]}}, {"hop": "a copy of another by symmetry", "top_eV": -0.01, "images_height_A": [0.0, 0.08, 0.36, 0.0, -0.4, -0.89, -1.43, -1.62, -1.58], "images_eV": [-0.79, -0.66, -0.17, -0.01, -0.22, -0.31, -0.47, -0.81, -1.25], "images_cell_moment_muB": [2.0, 2.0, 2.0, 2.0, 2.0, 2.0, 2.0, 2.0, 0.0]}, {"minimum_eV": -1.25, "height_A": -1.58, "nearest_neighbours_A": {"S": [2.35, 2.36, 2.36], "Ga": [2.57, 2.57]}}, {"hop": "climbed", "top_eV": -0.63, "images_height_A": [-1.58, -1.58, -1.56, -1.75, -1.67, -1.82, -2.38, -2.57], "images_eV": [-1.25, -1.03, -1.24, -0.63, -0.8, -0.97, -1.81, -2.1], "images_cell_moment_muB": [0.0, 0.0, 0.0, 0.0, 0.0, 0.0, 0.0, 0.0], "its_dips_relaxed": [{"minimum_eV": -1.25, "height_A": -1.58, "nearest_neighbours_A": {"S": [2.35, 2.36, 2.36], "Ga": [2.57, 2.57]}}]}, {"minimum_eV": -2.1, "height_A": -2.57, "nearest_neighbours_A": {"S": [2.22, 2.4, 2.42], "Ga": [2.5, 2.81]}}, {"hop": "climbed", "top_eV": -0.89, "images_height_A": [-2.57, -2.82, -3.06, -3.08, -3.16, -3.13, -3.18, -3.3], "images_eV": [-2.1, -1.98, -1.53, -1.21, -1.06, -0.89, -0.99, -1.05], "images_cell_moment_muB": [0.0, 0.0, 0.0, 0.0, 0.0, 0.0, 2.0, 2.0]}, {"minimum_eV": -1.05, "height_A": -3.3, "nearest_neighbours_A": {"Ga": [2.35], "S": [2.4, 2.4, 2.4]}}, {"hop": "a copy of another by symmetry", "top_eV": 0.03, "images_height_A": [-3.3, -3.27, -3.38, -3.88, -3.86], "images_eV": [-1.05, -0.7, 0.0, 0.03, 0.0], "images_cell_moment_muB": [2.0, 2.0, 2.0, 4.0, 4.0]}, {"minimum_eV": 0.0, "height_A": -3.86, "nearest_neighbours_A": {"S": [2.52, 2.55, 2.55]}}], "higher_paths_tops_eV": [0.06, 0.09]}, "structures": {"about": "Cartesian positions in Å, from r²SCAN+rVV10, of the guest and of 24 of the sheet's atoms about its way.", "cell": [[14.308, 0.0, 0.0], [-7.154, 12.391, 0.0], [0.0, 0.0, 19.0]], "empty": ["Ga 0.00 2.07 1.22", "Ga 0.00 2.07 -1.22", "S 1.79 1.03 2.29", "S 1.79 1.03 -2.29", "S 0.00 4.13 2.29", "S 0.00 4.13 -2.29", "Ga 1.79 -1.03 1.22", "Ga 1.79 -1.03 -1.22", "S 3.58 -2.07 2.29", "S 3.58 -2.07 -2.29", "Ga 3.58 2.07 1.22", "Ga 3.58 2.07 -1.22", "S -3.58 -2.07 2.29", "S -3.58 -2.07 -2.29", "Ga -3.58 2.07 1.22", "Ga -3.58 2.07 -1.22", "S -1.79 1.03 2.29", "S -1.79 1.03 -2.29", "Ga 0.00 -4.13 1.22", "Ga 0.00 -4.13 -1.22", "Ga -1.79 -1.03 1.22", "Ga -1.79 -1.03 -1.22", "S 0.00 -2.07 2.29", "S 0.00 -2.06 -2.29"], "landing_from_above": ["Ti 0.03 -0.02 3.80", "Ga -0.08 2.07 1.16", "Ga -0.01 2.06 -1.28", "S 1.75 1.00 2.22", "S 1.81 1.04 -2.31", "S 0.00 4.11 2.28", "S 0.01 4.14 -2.30", "Ga 1.85 -1.07 1.12", "Ga 1.81 -1.05 -1.31", "S 3.57 -2.06 2.30", "S 3.61 -2.09 -2.32", "Ga 3.64 2.08 1.24", "Ga 3.60 2.06 -1.20", "S -3.56 -2.06 2.28", "S -3.58 -2.08 -2.30", "Ga -4.11 2.37 1.01", "Ga -3.56 2.05 -1.30", "S -1.74 1.00 2.34", "S -1.76 1.02 -2.40", "Ga 0.02 -4.19 1.24", "Ga 0.02 -4.14 -1.20", "Ga -1.83 -0.97 1.16", "Ga -1.79 -1.02 -1.28", "S 0.01 -2.01 2.21", "S 0.00 -2.09 -2.31"], "deepest_minimum": ["Ti 0.33 -1.87 0.00", "Ga 0.07 2.00 1.24", "Ga 0.08 1.99 -1.23", "S 1.84 1.19 2.55", "S 1.84 1.17 -2.53", "S -0.01 4.11 2.25", "S -0.01 4.10 -2.25", "Ga 1.96 -0.92 1.60", "Ga 1.97 -0.95 -1.60", "S 3.72 -2.09 2.53", "S 3.74 -2.10 -2.55", "Ga 3.55 2.07 1.23", "Ga 3.55 2.06 -1.23", "S -3.64 -2.08 2.30", "S -3.64 -2.08 -2.30", "Ga -3.59 2.08 1.22", "Ga -3.59 2.08 -1.22", "S -1.79 1.04 2.27", "S -1.79 1.04 -2.27", "Ga -0.05 -4.12 1.33", "Ga -0.05 -4.12 -1.33", "Ga -1.81 -1.08 1.33", "Ga -1.81 -1.08 -1.33", "S -0.14 -2.15 2.58", "S -0.14 -2.14 -2.58"], "top_of_the_path": ["Ti 0.09 -0.05 3.84", "Ga -0.06 2.09 1.16", "Ga -0.03 2.07 -1.27", "S 1.75 1.00 2.22", "S 1.79 1.05 -2.31", "S 0.00 4.12 2.29", "S 0.00 4.15 -2.30", "Ga 1.84 -1.06 1.12", "Ga 1.80 -1.04 -1.31", "S 3.57 -2.06 2.30", "S 3.60 -2.08 -2.32", "Ga 3.64 2.08 1.24", "Ga 3.59 2.06 -1.21", "S -3.56 -2.06 2.29", "S -3.59 -2.08 -2.30", "Ga -3.81 2.20 1.13", "Ga -3.63 2.10 -1.25", "S -1.72 0.99 2.38", "S -1.81 1.05 -2.34", "Ga 0.02 -4.19 1.24", "Ga 0.01 -4.13 -1.21", "Ga -1.84 -0.99 1.16", "Ga -1.80 -1.01 -1.27", "S 0.00 -2.02 2.22", "S -0.01 -2.08 -2.31"]}, "run_times": ["relaxation with r²SCAN+rVV10 in our DFT code (4 atoms): 8 s on 8 vCPUs (AMD EPYC).", "starting structures, relaxed by the learned potential PET-MAD-S 1.6 (64 atoms): 28 s on 4 vCPUs (AMD EPYC).", "r²SCAN+rVV10 relaxations in our DFT code, with searches for lower electronic states, 21 runs (64 to 65 atoms): 24 to 792 s each on 16 vCPUs (AMD EPYC).", "a search for resting places and paths, by the learned potential PET-MAD-S 1.6 (65 atoms): 1,000 s on 8 vCPUs (AMD EPYC).", "r²SCAN+rVV10 climbing elastic band in our DFT code, with a search for lower electronic states at its top, 17 runs (65 atoms): 165 to 3,218 s each on 16 vCPUs (AMD EPYC).", "single points in our DFT code, with searches for lower electronic states, by r²SCAN+rVV10, rev-vdW-DF2, RPBE, 5 runs (1 to 65 atoms): 168 to 713 s each on 16 vCPUs (AMD EPYC, Intel Xeon).", "HSE06+rVV10 single point in our DFT code, started from r²SCAN+rVV10's, with searches for lower electronic states, 4 runs (64 to 65 atoms): 21 to 31 s each on one H200.", "single points in our DFT code, with searches for lower electronic states, by r²SCAN+rVV10 (64 atoms): 26 s on 16 vCPUs (AMD EPYC).", "HSE06+rVV10 single point in our DFT code, started from r²SCAN+rVV10's, with searches for lower electronic states (1 atoms): 19 s on one H100.", "r²SCAN+rVV10 single points of the free atom in our DFT code, from 2 starts of its spin, with searches for lower electronic states (1 atoms): 223 s on 8 vCPUs (Intel Xeon).", "rev-vdW-DF2 single points of the free atom in our DFT code, from 2 starts of its spin, with searches for lower electronic states (1 atoms): 129 s on 8 vCPUs (Intel Xeon).", "RPBE single points of the free atom in our DFT code, from 2 starts of its spin, with searches for lower electronic states (1 atoms): 143 s on 8 vCPUs (Intel Xeon).", "HSE06+rVV10 single points of the free atom in our DFT code, from 2 starts of its spin, with searches for lower electronic states (1 atoms): 151 s on 8 vCPUs (AMD EPYC).", "r²SCAN+rVV10 relaxation of the solid metal in our DFT code (2 atoms): 10 s on 8 vCPUs (AMD EPYC)."]}